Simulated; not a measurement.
{"formula": "Ti3Al", "space_group": "Pm-3m", "property": "phonon spectrum", "method": {"name": "harmonic phonons by finite displacements in r²SCAN", "program": "The DFT code for the forces and phonopy 4.13 for the interpolation, with our own scripts for the force constants and sums", "known_error": "Our tests against measurement had no spectrum whose electrons changed their state."}, "caution": "Some of these results are doubtful; see the notes after them.", "values": {"has_imaginary_modes": null, "highest_frequency_cm-1": null, "mean_frequency_cm-1": null, "zero_point_energy_meV_per_atom": null, "vibrational_entropy_J_per_K_mol_atoms": null, "isochoric_heat_capacity_J_per_K_mol_atoms": null}, "structure": {"cell": {"a": 4.048}, "sites": [["Ti", "3c", 0, 0.5, 0.5], ["Al", "1a", 0, 0, 0]], "relaxed_in": "r²SCAN", "starting_structure": "a calculated one from the Alexandria database"}, "ground_state": {"method": "r²SCAN", "program": "dft", "energy_above_hull_meV_per_atom": 28, "magnetic_order": "antiferromagnetic"}, "notes_on_the_results": {"notes": ["The spectrum isn't settled, since shifts of the atoms by about 0.003 Å changed the energy or the moments by more than harmonic forces allow.", "So the following numbers, which the forces give all the same, don't count as values. They may be far off, and show neither that the crystal is stable nor that it would distort. They were found by frozen waves at 7 distinct wavevectors, interpolated by phonopy from a superlattice that is at least 11 Å across. Its magnetic state has less symmetry than its space group, as has any distortion that comes with it, which can split modes, and where it makes two kinds of one named point, the softer is listed. The lowest mode is 261i cm⁻¹ at M.", "At Γ the optical modes are at 217, 224 (×2), 241, 254 (×2), 297 (×2) and 299 cm⁻¹. The whole spectrum's top is 309 cm⁻¹.", "On the zone's boundary, where a wave doubles the cell, the lowest mode at each point is 261i cm⁻¹ at M, 51i cm⁻¹ at R and 172 cm⁻¹ at X.", "With every imaginary mode, which is 2.2% of all, taken as a real one of the same size, the sums over the zone give a mean frequency of 215 cm⁻¹, a zero-point energy of 39.9 meV per atom, and at 298 K an entropy of 26.6 and a heat capacity of 22.7 J/(K·mol of atoms).", "The remaining notes are on the crystal's structure and ground state.", "The crystal lies 28 meV per atom above another structure of this formula, one from the Materials Project in space group P6_3/mmc.", "DFT often gives a metal weak moments that the real one lacks, so this one's may not be real.", "In its magnetic order, a distortion strains the crystal by up to 0.4%, which is averaged out in the structure that is given."]}, "run_times": {"this_property": ["r²SCAN single point, 20 runs (spin-polarised): from 14 s (8 atoms, 1,000 k-points) to 10 min (32 atoms, 250 k-points) on 16 vCPUs, summing to 73 min.", "phonopy, phonon spectrum and thermal properties from given force constants (4 atoms): 2 s on 4 vCPUs (AMD EPYC).", "Together these used 19 vCPU-hours."]}}